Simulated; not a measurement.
{"formula": "PuRu2SiC", "space_group": "Cmcm", "property": "relaxed structure and formation energy", "method": {"name": "r²SCAN", "program": "dft", "known_error": "On compounds of Pa to Cm in our tests, with or without rVV10, it missed over 50 measured formation enthalpies by 0.07 to 0.08 eV per atom and 147 volumes by 2.2% on average."}, "notes": ["A learned potential took the relaxation's first steps, and DFT finished it. No distortion of lower symmetry was looked for, except any that an order of spins or orbitals brings, so the crystal may be unstable against one.", "The values with spin–orbit coupling rest on a further run, with no atom moved and the spins started along c. All the others leave it out. With Pa to Cm we haven't tested the coupling's effect on the formation energy against measurement, and it can differ much between functionals and between programs.", "The hull is built from a list of measured and predicted phases of these elements, in the same method. Most of those were relaxed by a learned potential and then loosely by DFT, which in a few left the potential's cell as it was.", "In our tests the cohesive energies of 22 transition metals missed by 0.4 eV per atom on average, and a compound carries its elements' errors in proportion.", "In our tests the cohesive energies of Th to Cm missed by up to 1 eV per atom.", "The density takes Pu's mass number as 244.", "The states at the Fermi level are averaged over about 0.1 eV.", "Our list of phases has no other structure of this formula, so none was compared.", "A partly filled 5f shell has several states in r²SCAN, and a calculation can end in one that is up to 0.1 eV per atom above the lowest, with another gap and another ranking of the magnetic orders. In our tests, r²SCAN's volumes for metals with moments on plutonium ran from 6% too small to 10% too large.", "The moments on plutonium are the spins alone, without the orbital moment, which opposes the spin and is usually as large or larger. The real moments on plutonium, and their order, may be quite different, and in many such metals they vanish. With five 5f electrons plutonium's real moment is about 1 μB at most, and with six it is zero, so a larger spin here doesn't mean a larger real moment.", "Plutonium has no stable isotope, so this crystal is radioactive.", "DFT can miss strong correlation in the 5f bands of plutonium, so the real states at the Fermi level may be quite different.", "r²SCAN can give a metal moments that are too large, or that the real one lacks, and can choose the wrong order."], "caution": "Some of these results are doubtful; see the notes after them.", "structure": {"cell": {"a": 3.863, "b": 11.115, "c": 7.071}, "sites": [["Pu", "4c", 0, 0.4473, 0.25], ["Ru", "8f", 0, 0.1648, 0.0571], ["Si", "4c", 0, 0.727, 0.25], ["C", "4a", 0, 0, 0]], "relaxed_in": "r²SCAN", "before_relaxation": {"source": "a calculated one from the Alexandria database", "space_group": "Cmcm", "cell": {"a": 3.849, "b": 11.189, "c": 7.098}, "sites": [["Pu", "4c", 0, 0.4503, 0.25], ["Ru", "8f", 0, 0.1653, 0.0564], ["Si", "4c", 0, 0.7285, 0.25], ["C", "4a", 0, 0, 0]]}}, "values": {"formation_energy_eV_per_atom": -0.547, "energy_above_hull_meV_per_atom": 0, "cohesive_energy_eV_per_atom": 6.17, "band_gap_eV": 0.0, "states_at_fermi_level_per_eV_per_atom": 0.8, "unenhanced_sommerfeld_coefficient_mJ_per_K2_per_mol_of_atoms": 1.89, "density_g_per_cm3": 10.64, "volume_Å3_per_atom": 15.18, "magnetic_order": "antiferromagnetic", "kind_of_order_is_decided_in_this_method": false, "net_moment_μB_per_formula_unit": 0.0, "formation_energy_with_spin_orbit_eV_per_atom": -0.552, "band_gap_with_spin_orbit_eV": 0.0, "states_at_fermi_level_with_spin_orbit_per_eV_per_atom": 0.85, "dimensions_of_bonding": 3, "is_polar": false, "nearest_neighbours_Å": {"Ru–C": 1.88, "Ru–Si": 2.46, "Pu–C": 2.68}, "neighbours": {"Pu": "4 C at 2.68 Å, 3 Si (1 at 3.11 and 2 at 3.12 Å) and 10 Ru (4 at 3.16, 4 at 3.38 and 2 at 3.42 Å)", "Ru": "1 C at 1.88 Å, 3 Si (2 at 2.46 and 1 at 2.48 Å), 3 Ru (1 at 2.73 and 2 at 2.82 Å) and 5 Pu (2 at 3.16, 2 at 3.38 and 1 at 3.42 Å)", "Si": "6 Ru (4 at 2.46 and 2 at 2.48 Å) and 3 Pu (1 at 3.11 and 2 at 3.12 Å)", "C": "2 Ru at 1.88 Å (180° apart) and 4 Pu at 2.68 Å [CRu₂Pu₄ octahedron, uneven bonds, angles 86 to 94°]"}, "shortest_distances_of_other_pairs_Å": {"Pu–Pu": 3.72, "Si–Si": 3.86}, "lowest_mixture_of_other_formulas": [{"formula": "PuRu2Si2", "space_group": "I4/mmm", "share_of_atoms": 0.5, "formation_energy_eV_per_atom": -0.832, "structure_is_from": "the Materials Project"}, {"formula": "PuC2", "space_group": "C2/m", "share_of_atoms": 0.3, "formation_energy_eV_per_atom": -0.261, "structure_is_from": "the Materials Project"}, {"formula": "Ru", "share_of_atoms": 0.2}], "energy_above_that_mixture_meV_per_atom": -53}, "notes_on_the_results": {"notes": ["Through its 4 C, Pu shares edges with 4 Pu, and corners with 4 Pu (Pu–C–Pu 180°). That count leaves out Ru and Si.", "The formation energy is relative to distorted δ-Pu (not its usual form, antiferromagnetic in r²SCAN, unlike the real metal), hcp Ru, diamond Si and graphite.", "The magnetic order is undecided, since the lowest states are too close to rank with confidence.", "In its magnetic order, a distortion shifts atoms by up to 0.01 Å, which is averaged out in the structure that is given."]}, "run_times": {"relaxation_and_ground_state": ["The learned potential PET-OMat, first guess at the structure, which DFT may not use (10 atoms): 7 s on 4 vCPUs (Intel Xeon).", "r²SCAN single point, 6 runs (10 atoms, spin-polarised): from 39 s to 2.8 min (both of those: 240 k-points, light settings) on 4 vCPUs (AMD EPYC), summing to 7.1 min.", "r²SCAN single point, 12 runs (spin-polarised): from 18 s to 16 min (both of those: 20 atoms, 120 k-points, light settings) on 16 vCPUs, summing to 28 min.", "r²SCAN single point, 2 runs (20 atoms, 384 k-points, spin-polarised): 2.8 to 11 min each on 32 vCPUs (AMD EPYC).", "r²SCAN relaxation, 5 runs (spin-polarised): from 1.8 min (10 atoms, 240 k-points, 7 steps) to 23 min (20 atoms, 384 k-points, 4 steps) on 16 vCPUs, summing to 43 min.", "r²SCAN relaxation, 3 runs (20 atoms, spin-polarised): from 25 min (140 k-points, 9 steps) to 39 min (140 k-points, 15 steps) on 32 vCPUs, summing to 92 min.", "r²SCAN single point, with its SCF unconverged (20 atoms, 384 k-points, spin-polarised): 7.6 min on 16 vCPUs (Intel Xeon).", "r²SCAN relaxation, with its SCF unconverged, 3 runs (20 atoms, spin-polarised): from 2.9 min (140 k-points) to 30 min (384 k-points) on 16 vCPUs, summing to 38 min.", "r²SCAN single point with band energies, with its SCF unconverged (20 atoms, 384 k-points, bands at 403 k-points, spin-polarised): 10 min on 16 vCPUs (Intel Xeon).", "r²SCAN single point with band energies (20 atoms, 384 k-points, bands at 403 k-points, spin-polarised): 11 min on 32 vCPUs (AMD EPYC).", "r²SCAN single point with density of states (20 atoms, 80 k-points, 640-point k-mesh for the density of states, spin-polarised): 6.9 min on 16 vCPUs (Intel Xeon).", "r²SCAN+SOC single point with density of states (20 atoms, 80 k-points, 640-point k-mesh for the density of states): 38 min on 16 vCPUs (Intel Xeon).", "Together these used 109 vCPU-hours."]}}